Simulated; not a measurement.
{"formula": "ZnS", "space_group": "P3m1", "property": "relaxed structure and formation energy", "method": {"name": "r²SCAN", "program": "dft", "known_error": "On compounds other than oxides and halides in our tests, it missed measured formation enthalpies by 0.06 eV per atom and volumes by 1.6% on average. Its competing phases and elements may have used any of our builds. Put on one zero, their energies agreed within 0.13 meV per atom in nine of ten, but about one magnetic run in fifty ended in another state."}, "notes": ["A learned potential took the relaxation's first steps, and DFT finished it. No distortion of lower symmetry was looked for, except any that an order of spins or orbitals brings, so the crystal may be unstable against one.", "The hull is built from a list of measured and predicted phases of these elements, in the same method. Most of those were relaxed by a learned potential and then loosely by DFT, which in a few left the potential's cell as it was.", "A label such as Zn1 counts that element's sites, in the structure's order.", "The formation energy is relative to hcp Zn and orthorhombic S₈.", "The gap in r²SCAN is typically 20 to 30% too narrow, by our tests."], "values": {"formation_energy_eV_per_atom": -0.981, "energy_above_hull_meV_per_atom": 0, "cohesive_energy_eV_per_atom": 3.19, "band_gap_eV": 2.72, "gap_is_direct": true, "least_direct_gap_eV": 2.72, "density_g_per_cm3": 4.13, "volume_Å3_per_atom": 19.57, "magnetic_order": "none", "dimensions_of_bonding": 3, "is_polar": true, "nearest_neighbours_Å": {"Zn–S": 2.33}, "neighbours": {"Zn1, Zn2, Zn3, Zn4, Zn5, Zn6, Zn7, Zn8, Zn9, Zn10, Zn11, Zn12, Zn13, Zn14, Zn15, Zn16, Zn17 and Zn18": "4 S at 2.33 to 2.34 Å [ZnS₄ tetrahedron]", "S1, S2, S3, S4, S5, S6, S7, S8, S9, S10, S11, S12, S13, S14, S15, S16, S17 and S18": "4 Zn at 2.33 to 2.34 Å"}, "shortest_distances_of_other_pairs_Å": {"Zn–Zn": 3.81}, "lowest_mixture_of_other_formulas": [{"formula": "ZnS2", "space_group": "Pa-3", "share_of_atoms": 0.75, "formation_energy_eV_per_atom": -0.51, "structure_is_from": "the Materials Project"}, {"formula": "Zn", "share_of_atoms": 0.25}], "energy_above_that_mixture_meV_per_atom": -599}, "measured": ["Measured on ZnS (phase not stated): band gap 3.6 eV (300 K).", "Measured on ZnS (zincblende, F-43m): band gap 3.7 eV (300 K).", "Measured on ZnS (phase not stated): band gap 3.68 eV (300 K).", "Measured on ZnS (sphalerite, F-43m): band gap 3.6 eV.", "Measured on ZnS (β, F-43m): band gap 3.6 eV (0 K).", "Measured on ZnS (phase not stated): cohesive energy 3.18 eV per atom (bulk 3D crystal).", "Measured on ZnS (zinc blende, F-43m): cohesive energy 609 kJ/mol.", "Measured on ZnS (phase not stated): cohesive energy 3.16 eV per atom.", "Measured on ZnS (phase not stated): density 4 g/cm³ (powder, typical pigment grade).", "Measured on ZnS (phase not stated): density 4.088 g/cm³ (single crystal, 300 K).", "Measured on ZnS (wurtzite, P63mc): density 4.1 g/cm³ (300 K).", "Measured on ZnS (sphalerite, F-43m): formation enthalpy -205 kJ/mol, or -1.0624 eV/atom.", "Measured on ZnS (sphalerite, F-43m): formation enthalpy -202.9 kJ/mol (298 K).", "Measured on ZnS (F-43m): formation enthalpy -205.98 kJ/mol (298 K, more stable of two crystalline forms).", "Measured on ZnS (4-layer polytype, P63mc): volume 19.81 Å³/atom (diffraction).", "Measured on ZnS (P63mc): volume 19.81 Å³/atom (diffraction).", "Measured on ZnS (16-layer polytype, P63mc): volume 19.78 Å³/atom (diffraction)."], "structure": {"cell": {"a": 3.81, "c": 56.043}, "sites": [["Zn", "1a", 0, 0, 0], ["Zn", "1a", 0, 0, 0.1112], ["Zn", "1a", 0, 0, 0.2224], ["Zn", "1a", 0, 0, 0.389], ["Zn", "1a", 0, 0, 0.5002], ["Zn", "1a", 0, 0, 0.6667], ["Zn", "1a", 0, 0, 0.8334], ["Zn", "1b", "1/3", "2/3", 0.0556], ["Zn", "1b", "1/3", "2/3", 0.2779], ["Zn", "1b", "1/3", "2/3", 0.4446], ["Zn", "1b", "1/3", "2/3", 0.6112], ["Zn", "1b", "1/3", "2/3", 0.7778], ["Zn", "1b", "1/3", "2/3", 0.889], ["Zn", "1c", "2/3", "1/3", 0.1668], ["Zn", "1c", "2/3", "1/3", 0.3334], ["Zn", "1c", "2/3", "1/3", 0.5557], ["Zn", "1c", "2/3", "1/3", 0.7223], ["Zn", "1c", "2/3", "1/3", 0.9445], ["S", "1a", 0, 0, 0.0696], ["S", "1a", 0, 0, 0.1808], ["S", "1a", 0, 0, 0.3473], ["S", "1a", 0, 0, 0.4585], ["S", "1a", 0, 0, 0.6251], ["S", "1a", 0, 0, 0.7917], ["S", "1a", 0, 0, 0.9584], ["S", "1b", "1/3", "2/3", 0.0139], ["S", "1b", "1/3", "2/3", 0.2363], ["S", "1b", "1/3", "2/3", 0.4029], ["S", "1b", "1/3", "2/3", 0.5696], ["S", "1b", "1/3", "2/3", 0.7361], ["S", "1b", "1/3", "2/3", 0.8473], ["S", "1c", "2/3", "1/3", 0.1251], ["S", "1c", "2/3", "1/3", 0.2918], ["S", "1c", "2/3", "1/3", 0.514], ["S", "1c", "2/3", "1/3", 0.6806], ["S", "1c", "2/3", "1/3", 0.9029]], "relaxed_in": "r²SCAN", "before_relaxation": {"source": "a calculated one from the Materials Project", "space_group": "P3m1", "cell": {"a": 3.807, "c": 56.066}, "sites": [["Zn", "1a", 0, 0, 0], ["Zn", "1a", 0, 0, 0.1111], ["Zn", "1a", 0, 0, 0.2223], ["Zn", "1a", 0, 0, 0.3889], ["Zn", "1a", 0, 0, 0.5001], ["Zn", "1a", 0, 0, 0.6667], ["Zn", "1a", 0, 0, 0.8334], ["Zn", "1b", "1/3", "2/3", 0.0556], ["Zn", "1b", "1/3", "2/3", 0.2778], ["Zn", "1b", "1/3", "2/3", 0.4445], ["Zn", "1b", "1/3", "2/3", 0.6112], ["Zn", "1b", "1/3", "2/3", 0.7778], ["Zn", "1b", "1/3", "2/3", 0.8889], ["Zn", "1c", "2/3", "1/3", 0.1667], ["Zn", "1c", "2/3", "1/3", 0.3334], ["Zn", "1c", "2/3", "1/3", 0.5556], ["Zn", "1c", "2/3", "1/3", 0.7223], ["Zn", "1c", "2/3", "1/3", 0.9445], ["S", "1a", 0, 0, 0.0696], ["S", "1a", 0, 0, 0.1807], ["S", "1a", 0, 0, 0.3473], ["S", "1a", 0, 0, 0.4585], ["S", "1a", 0, 0, 0.6251], ["S", "1a", 0, 0, 0.7917], ["S", "1a", 0, 0, 0.9584], ["S", "1b", "1/3", "2/3", 0.0139], ["S", "1b", "1/3", "2/3", 0.2362], ["S", "1b", "1/3", "2/3", 0.4028], ["S", "1b", "1/3", "2/3", 0.5695], ["S", "1b", "1/3", "2/3", 0.7362], ["S", "1b", "1/3", "2/3", 0.8474], ["S", "1c", "2/3", "1/3", 0.1251], ["S", "1c", "2/3", "1/3", 0.2918], ["S", "1c", "2/3", "1/3", 0.514], ["S", "1c", "2/3", "1/3", 0.6806], ["S", "1c", "2/3", "1/3", 0.9029]]}}, "notes_on_the_results": {"notes": ["Through its 4 S, each Zn shares corners with 12 Zn (Zn–S–Zn 109 to 110°).", "Another structure of this formula, a measured one (COD 9000107) in space group F-43m, lies 1 meV per atom below the crystal, which counts as a tie, and has nearly the same volume.", "No moments survive from a start with parallel spins.", "The band gap is direct, at Γ."]}, "run_times": {"relaxation_and_ground_state": ["The learned potential PET-MAD, first guess at the structure, which DFT may not use (36 atoms): 16 s on 4 vCPUs (AMD EPYC).", "r²SCAN single point, 2 runs (36 atoms): 16 s (100 k-points) and 18 s (36 k-points, spin-polarised) on 16 vCPUs (AMD EPYC).", "r²SCAN relaxation (36 atoms, 36 k-points, 4 steps): 16 s on 16 vCPUs (AMD EPYC).", "r²SCAN single point with band energies, 2 runs (36 atoms, 36 k-points): 18 s (bands at 8 k-points) and 29 s (bands at 28 k-points) on 16 vCPUs.", "Together these used 27 vCPU-minutes."]}}